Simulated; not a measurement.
{"case": "N in place of Si at the interface of SiO₂ on Si(001), rough model", "method": "The results below are calculated by density functional theory, and not measured. Each follows the name of its functional. The learned potential PET-MAD relaxed 282 starting structures. From its lowest, undistorted sites and displacements of the best, r²SCAN in our DFT code (PAW, 500 eV, Gaussian smearing of 0.1 eV) relaxed 41 to 0.02 eV/Å on a shifted 3×3 k-mesh, and gave the listed sites' values on 6×6. The slab has a dipole correction. Its two ends are held, at the distance that PET-MAD's relaxation or else the clean cell gave, unless r²SCAN's stress across it was over 0.3 GPa and so reset that. HSE06, also in our DFT code, ran on the whole cell at r²SCAN's structures. Its value is its difference from r²SCAN on 3×3, added to r²SCAN's. Taking that on 2×2 instead moves the energies and shifts that are given by up to 0.01 eV. For the lower density, only each region's lowest site, and any undistorted rival of a distorted one, were relaxed again by r²SCAN in a wider cell, with spin where they had it and values on 3×3. The meshes leave a change of under about 0.03 eV between the densities unresolved. A site has spin only where a moment is given, but HSE06 also allows it on the others that have no wide gap. Nothing has spin–orbit coupling.", "check_against_measurements": "This method failed its check against measurements: at Si/SiO₂, r²SCAN missed six segregation energies from silicon's interior by 0.46 eV (root mean square), binding all five donors and acceptors 0.4 to 0.5 eV too weakly, and HSE06 did no better. Four energies that involve the oxide's interior put the dopant 2.5 to 4.6 eV too high there, and five potential steps missed measured changes in the band offset, mostly at unknown densities of dopant, by 1.06 eV, against 0.64 eV for guessing no change. No measurement tested the offsets themselves, which site is lowest, or any interface but SiO₂ on Si and on SiC.", "numerical_checks": "In 13 cases at insulators, r²SCAN single points in VASP came within 0.06 eV of our DFT code's for one segregation energy each and any shift, and a finer k-mesh moved those by up to 0.03 eV. A longer search found one lower site for that energy, of N by 0.18 eV, and a form of Se in Si that only a dense sheet can take.", "limits": "This is one ordered interface at 0 K, with one dopant atom in each cell. It has no steps, dislocations, vacancies, clusters or second phases, which can dominate a real sample, and nothing tests whether so much of the dopant would dissolve.", "interface": "Calculated figures here are r²SCAN's, unless another method is named. The slab has 30 Å of Si(001), at r²SCAN's lattice constant (a = 5.444 Å), under 14 Å of SiO₂. The oxide is one small network of SiO₄ tetrahedra, of about 2.2 g/cm³ on average, which stands in for the glass but repeats with the cell. The middle of its widest cage is about 3.2 Å from the nearest atom. No bond dangles, and hydrogen closes both outer faces. The cell has five Si atoms that bond both to O and to the semiconductor, with which they are counted. They lie over 3.6 Å of height, and of them one has one O neighbour, one has two O neighbours and three have three O neighbours. Three O atoms each bridge two of them. It is from 256 networks that were annealed by switching bonds under a model of springs. Of the denser ones with this bonding, the learned potential PET-MAD picked and annealed four of low energy, and r²SCAN's energies chose among those. It is metastable, as PET-MAD puts a network with another bonding at least 1 eV a cell lower. A real interface has many local structures, and this is only one. It was relaxed in r²SCAN with its top free, and its outer atoms at both ends are held from then on. Two dozen coolings of 3 ps with PET-MAD, which began at 700 to 1900 K, all returned to it.", "definitions": "The segregation energy is that of the cell with N on the lowest site found at the interface, less that with it on the lowest found in one side's interior, both in place of Si. It is negative where the dopant prefers the interface, which reaches from about 4.1 Å under the boundary to 3.4 Å over it. The boundary is the height at which Si, below, meets SiO₂. The energies in sites count from that lowest site at the interface. Every cell is neutral and has one dopant, so in an interior too the dopants form a sheet. Its carriers can pass to the other side, 1 to 2 nm away, so that reference isn't a bulk crystal's at a set Fermi level. The shift, or potential step, is the rise that the dopant gives to the bands of SiO₂ against those of Si, from the electrostatic potential at each side's deep atoms. N was also tried in place of O or as an interstitial, with DFT only where the potential put that near the lowest. Sites that replace different atoms are compared at the chemical potentials that the crystals Si and SiO₂ set, which is the oxygen-poor limit, with silica or germania in the quartz form.", "warnings": ["Some of these results are doubtful; see the notes after them."], "dopant_density_in_1e14_per_cm2": 1.69, "segregation_energy_eV": {"from the interior of Si": {"r2SCAN": -1.8, "HSE06": -1.82}, "from the interior of SiO₂": {"r2SCAN": null, "HSE06": null}}, "potential_step_eV": {"r2SCAN": -0.06, "HSE06": -0.07}, "lowest_site_at_the_interface": {"relaxed_in": "r2SCAN", "place": "the second atomic layer of Si", "sort": "in place of Si", "height_over_the_boundary_A": -0.5, "neighbours": "3 Si at 1.76 to 1.82 Å", "replaces_atom": 97, "moved_off_that_site_A": 0.7, "moment_muB": {"r2SCAN": 1.0}}, "partition_energy_eV": {"inside SiO₂ less inside Si": {"r2SCAN": null, "HSE06": null}}, "at_a_lower_density_in_r2SCAN": {"dopant_density_in_1e14_per_cm2": 0.84, "segregation_energy_eV": {"from the interior of Si": -1.61, "from the interior of SiO₂": null}, "potential_step_eV": -0.03, "neighbours_at_the_interface": "3 Si at 1.77 to 1.83 Å"}, "over_all_sorts_of_site_in_r2SCAN": {"lowest_sort": {"at the interface": "in place of Si", "inside Si": "as an interstitial"}, "segregation_energy_eV": {"from the interior of Si": -1.62}, "potential_step_eV": -0.06}, "sites": [{"relaxed_in": "r2SCAN", "place": "the interior of Si", "sort": "as an interstitial", "height_over_the_boundary_A": -13.3, "neighbours": "3 Si at 1.72 to 1.76 Å", "largest_move_of_another_atom_A": 0.7, "moment_muB": {"r2SCAN": 1.0}, "counts_as_the_interface": false, "energy_eV": {"r2SCAN": 1.62}, "raises_the_upper_ends_levels_against_the_lowers_by_eV": {"r2SCAN": -0.1}}, {"relaxed_in": "r2SCAN", "place": "the interior of Si", "sort": "in place of Si", "height_over_the_boundary_A": -13.3, "neighbours": "4 Si at 2.01 to 2.03 Å", "replaces_atom": 37, "counts_as_the_interface": false, "energy_eV": {"r2SCAN": 1.83}}, {"relaxed_in": "r2SCAN", "place": "the interior of Si", "sort": "in place of Si", "height_over_the_boundary_A": -13.0, "neighbours": "3 Si at 1.82 to 1.86 Å", "replaces_atom": 37, "moved_off_that_site_A": 0.6, "moment_muB": {"r2SCAN": 1.0}, "counts_as_the_interface": false, "energy_eV": {"r2SCAN": 1.8, "HSE06": 1.82}}, {"relaxed_in": "r2SCAN", "place": "the interior of Si", "sort": "as an interstitial", "height_over_the_boundary_A": -12.6, "neighbours": "2 Si at 1.63 Å", "counts_as_the_interface": false, "energy_eV": {"r2SCAN": 1.78}}, {"relaxed_in": "r2SCAN", "place": "the sixth atomic layer of Si", "sort": "in place of Si", "height_over_the_boundary_A": -7.9, "neighbours": "4 Si at 1.98 to 2.06 Å", "replaces_atom": 23, "counts_as_the_interface": false, "energy_eV": {"r2SCAN": 1.71}}, {"relaxed_in": "r2SCAN", "place": "the third atomic layer of Si", "sort": "in place of Si", "height_over_the_boundary_A": -3.9, "neighbours": "4 Si at 1.96 to 2.03 Å", "replaces_atom": 9, "counts_as_the_interface": true, "energy_eV": {"r2SCAN": 1.37}, "potential_step_eV": {"r2SCAN": 0.01}}, {"relaxed_in": "r2SCAN", "place": "the second atomic layer of Si", "sort": "in place of Si", "height_over_the_boundary_A": -2.9, "neighbours": "3 Si at 1.76 to 1.85 Å", "replaces_atom": 5, "moved_off_that_site_A": 0.6, "largest_move_of_another_atom_A": 0.6, "moment_muB": {"r2SCAN": 1.0}, "counts_as_the_interface": true, "energy_eV": {"r2SCAN": 0.7}, "potential_step_eV": {"r2SCAN": 0.07}}, {"relaxed_in": "r2SCAN", "place": "the second atomic layer of Si", "sort": "in place of Si", "height_over_the_boundary_A": -2.6, "neighbours": "3 Si at 1.77 to 1.86 Å", "replaces_atom": 6, "moved_off_that_site_A": 0.7, "largest_move_of_another_atom_A": 1.0, "moment_muB": {"r2SCAN": 1.0}, "counts_as_the_interface": true, "energy_eV": {"r2SCAN": 0.38}, "potential_step_eV": {"r2SCAN": 0.05}}, {"relaxed_in": "r2SCAN", "place": "the first atomic layer of Si", "sort": "in place of Si", "height_over_the_boundary_A": -2.5, "neighbours": "1 O at 1.47 Å and 2 Si at 1.81 to 1.82 Å", "replaces_atom": 8, "moved_off_that_site_A": 0.8, "moment_muB": {"r2SCAN": 1.0}, "counts_as_the_interface": true, "energy_eV": {"r2SCAN": 4.31}, "potential_step_eV": {"r2SCAN": -0.01}}, {"relaxed_in": "r2SCAN", "place": "the second atomic layer of Si", "sort": "in place of Si", "height_over_the_boundary_A": -2.2, "neighbours": "3 Si at 1.81 to 1.86 Å", "replaces_atom": 5, "moved_off_that_site_A": 0.6, "moment_muB": {"r2SCAN": 1.0}, "counts_as_the_interface": true, "energy_eV": {"r2SCAN": 1.04}, "potential_step_eV": {"r2SCAN": -0.06}}, {"relaxed_in": "r2SCAN", "place": "the second atomic layer of Si", "sort": "in place of Si", "height_over_the_boundary_A": -0.5, "neighbours": "3 Si at 1.76 to 1.82 Å", "replaces_atom": 97, "moved_off_that_site_A": 0.7, "moment_muB": {"r2SCAN": 1.0}, "counts_as_the_interface": true, "energy_eV": {"r2SCAN": 0.0, "HSE06": 0.0}, "potential_step_eV": {"r2SCAN": -0.06, "HSE06": -0.07}}, {"relaxed_in": "r2SCAN", "place": "the interface", "sort": "in place of O", "height_over_the_boundary_A": -0.5, "neighbours": "2 Si at 1.64 to 1.67 Å", "replaces_atom": 123, "moment_muB": {"r2SCAN": 0.9}, "counts_as_the_interface": true, "energy_eV": {"r2SCAN": 0.02}, "potential_step_eV": {"r2SCAN": 0.35}}, {"relaxed_in": "r2SCAN", "place": "the interior of SiO₂", "sort": "in place of O", "height_over_the_boundary_A": 7.2, "neighbours": "2 Si at 1.69 Å", "replaces_atom": 131, "moment_muB": {"r2SCAN": 0.9}, "counts_as_the_interface": false, "energy_eV": {"r2SCAN": 0.98}, "raises_the_upper_ends_levels_against_the_lowers_by_eV": {"r2SCAN": 0.49}}, {"relaxed_in": "r2SCAN", "place": "the interior of SiO₂", "sort": "in place of Si", "height_over_the_boundary_A": 8.6, "neighbours": "3 O at 1.41 to 1.43 Å", "replaces_atom": 108, "moved_off_that_site_A": 1.2, "largest_move_of_another_atom_A": 1.0, "moment_muB": {"r2SCAN": 0.9}, "counts_as_the_interface": false, "energy_eV": {"r2SCAN": 13.78, "HSE06": 13.42}, "raises_the_upper_ends_levels_against_the_lowers_by_eV": {"r2SCAN": 0.57}}, {"relaxed_in": "r2SCAN", "place": "the interior of SiO₂", "sort": "in place of O", "height_over_the_boundary_A": 9.1, "neighbours": "2 Si at 1.69 Å", "replaces_atom": 124, "moment_muB": {"r2SCAN": 0.9}, "counts_as_the_interface": false, "energy_eV": {"r2SCAN": 0.97}, "raises_the_upper_ends_levels_against_the_lowers_by_eV": {"r2SCAN": 0.52}}], "change_in_an_electrons_potential_energy": {"about": "In r²SCAN, with the dopant on that lowest site: the median over the other atoms in slices of 4 Å, against the deep atoms of Si.", "height_over_the_boundary_A": [-29, -26, -21, -17, -14, -11, -6, -2, 2, 6, 10, 13], "eV": [0.0, 0.0, 0.0, 0.0, 0.0, 0.0, 0.0, 0.04, -0.08, -0.06, -0.07, -0.06]}, "why_null": ["For r²SCAN's segregation energy from SiO₂, HSE06's segregation energy from SiO₂, r²SCAN's partition energy, HSE06's partition energy and the lower density's energy from SiO₂: such values for the interior of SiO₂ missed measurements by 2.5 eV or more, so the calculated energies in the oxide are given only in sites."], "structures": {"about": "Cartesian positions in Å, both relaxed in r²SCAN. The doped one has the lowest site at the interface, and began from PET-MAD's relaxed structure. Atoms count from 1.", "cell": [[7.6995, 0.0, 0.0], [0.0, 7.6995, 0.0], [0.0, 0.0, 58.3176]], "boundary_z": 37.05, "held_atoms": [81, 82, 83, 84, 85, 86, 87, 88, 89, 90, 91, 92, 93, 94, 95, 96, 109, 110, 112, 116, 117, 118, 119, 129, 134, 142, 144, 146, 157], "clean": ["Si 6.149 6.860 42.701", "Si 4.092 1.132 38.135", "Si 6.162 5.163 36.612", "Si 3.334 7.325 49.891", "Si 5.597 1.991 34.563", "Si 5.263 5.739 34.473", "Si 1.833 2.012 34.747", "Si 2.822 5.720 34.547", "Si 5.727 3.859 33.147", "Si 5.732 0.011 33.292", "Si 1.974 0.002 33.460", "Si 2.034 3.858 33.271", "Si 3.842 3.799 31.778", "Si 3.814 0.033 31.926", "Si 0.045 7.668 32.045", "Si 0.057 3.883 31.957", "Si 3.849 1.878 30.475", "Si 3.818 5.799 30.550", "Si 0.047 1.904 30.647", "Si 0.009 5.797 30.594", "Si 5.833 1.898 29.226", "Si 5.777 5.790 29.229", "Si 1.901 1.903 29.181", "Si 1.905 5.791 29.191", "Si 5.793 3.845 27.881", "Si 5.802 7.693 27.841", "Si 1.910 7.694 27.813", "Si 1.913 3.849 27.850", "Si 3.860 3.843 26.513", "Si 3.862 7.701 26.491", "Si 7.698 7.688 26.452", "Si 7.695 3.851 26.484", "Si 3.856 1.927 25.133", "Si 3.861 5.767 25.140", "Si 7.697 1.928 25.117", "Si 0.000 5.762 25.106", "Si 5.773 1.926 23.759", "Si 5.772 5.767 23.757", "Si 1.931 1.926 23.768", "Si 1.938 5.767 23.767", "Si 5.773 3.846 22.394", "Si 5.774 7.697 22.403", "Si 1.931 7.697 22.409", "Si 1.933 3.846 22.400", "Si 3.851 3.846 21.033", "Si 3.851 7.698 21.040", "Si 0.004 7.697 21.047", "Si 0.004 3.848 21.042", "Si 3.851 1.921 19.675", "Si 3.851 5.774 19.677", "Si 0.004 1.921 19.682", "Si 0.003 5.774 19.682", "Si 5.779 1.922 18.319", "Si 5.778 5.774 18.319", "Si 1.925 1.922 18.317", "Si 1.926 5.774 18.317", "Si 5.777 3.848 16.959", "Si 5.777 7.698 16.956", "Si 1.925 7.698 16.955", "Si 1.926 3.848 16.957", "Si 3.852 3.848 15.597", "Si 3.852 7.698 15.596", "Si 0.001 7.698 15.594", "Si 0.001 3.849 15.596", "Si 3.851 1.924 14.235", "Si 3.851 5.773 14.235", "Si 0.001 1.924 14.234", "Si 0.001 5.773 14.234", "Si 5.775 1.924 12.873", "Si 5.775 5.774 12.873", "Si 1.926 1.924 12.874", "Si 1.926 5.774 12.874", "Si 5.775 3.849 11.513", "Si 5.775 7.699 11.513", "Si 1.926 7.699 11.514", "Si 1.926 3.849 11.513", "Si 3.850 3.850 10.153", "Si 3.850 7.699 10.154", "Si 0.001 7.699 10.154", "Si 0.001 3.850 10.154", "Si 3.850 1.925 8.796", "Si 3.850 5.775 8.796", "Si 0.000 1.925 8.796", "Si 0.000 5.775 8.796", "Si 5.775 1.925 7.435", "Si 5.775 5.775 7.435", "Si 1.925 1.925 7.435", "Si 1.925 5.775 7.435", "H 5.775 0.771 6.500", "H 5.775 3.079 6.500", "H 5.775 6.929 6.500", "H 5.775 4.621 6.500", "H 1.925 3.079 6.500", "H 1.925 0.771 6.500", "H 1.925 4.621 6.500", "H 1.925 6.929 6.500", "Si 3.766 2.216 36.058", "Si 3.340 4.302 37.061", "Si 6.926 4.213 41.333", "Si 2.335 1.243 44.750", "Si 1.816 4.407 39.755", "Si 4.218 2.984 40.707", "Si 0.053 5.374 47.595", "Si 1.812 7.519 39.680", "Si 6.989 0.030 38.036", "Si 2.625 6.839 46.898", "Si 3.586 0.515 42.098", "Si 5.014 2.665 45.498", "Si 6.096 1.092 50.605", "Si 7.392 6.054 50.669", "Si 7.270 1.867 43.464", "Si 4.729 4.573 50.382", "Si 6.166 2.924 48.227", "Si 7.448 2.336 35.909", "Si 5.402 5.816 45.627", "H 2.227 0.059 50.742", "H 6.005 2.037 51.720", "H 0.841 5.575 51.435", "H 4.128 3.578 51.271", "O 7.110 0.464 42.672", "O 7.122 6.288 37.299", "O 4.747 7.099 41.891", "O 7.127 3.837 36.520", "O 4.017 6.370 46.234", "O 2.539 5.413 36.153", "O 2.925 7.490 48.341", "O 0.271 4.074 40.093", "O 3.469 2.308 45.194", "O 4.629 0.529 50.229", "O 2.953 0.335 43.561", "O 5.772 6.526 44.234", "O 4.810 4.898 37.526", "O 4.326 2.253 39.278", "O 7.079 7.593 51.063", "O 5.421 4.039 40.789", "O 7.002 5.681 42.003", "O 5.220 4.247 45.345", "O 2.773 3.683 40.831", "O 2.720 0.317 38.433", "O 5.402 0.180 38.307", "O 1.549 5.625 47.022", "O 6.104 5.133 51.039", "O 5.092 3.919 48.937", "O 7.682 6.012 49.077", "O 2.368 0.521 41.026", "O 3.662 5.763 50.172", "O 6.621 6.068 46.665", "O 4.331 1.952 41.946", "O 5.408 2.199 47.000", "O 0.238 0.073 39.360", "O 1.955 0.280 45.980", "O 6.022 1.935 44.482", "O 7.434 3.784 47.684", "O 2.292 3.975 38.267", "O 0.981 1.962 44.255", "O 2.066 5.969 39.906", "O 6.701 1.834 49.291", "O 7.509 1.254 37.124", "O 7.266 3.097 42.432"], "doped": ["Si 6.028 6.908 42.705", "Si 3.802 1.350 38.036", "Si 6.148 4.986 36.840", "Si 3.332 7.325 49.893", "Si 5.954 1.941 34.535", "Si 5.456 5.665 34.679", "Si 2.221 2.093 35.243", "Si 3.038 5.649 34.693", "Si 5.954 3.853 33.267", "Si 6.021 -0.097 33.462", "Si 2.307 0.056 33.821", "Si 2.328 3.764 33.484", "Si 4.068 3.757 31.927", "Si 4.062 -0.011 32.164", "Si 0.381 7.650 32.317", "Si 0.337 3.830 32.173", "Si 4.085 1.814 30.677", "Si 4.039 5.778 30.750", "Si 0.285 1.854 30.873", "Si 0.321 5.775 30.839", "Si 6.071 1.850 29.443", "Si 6.042 5.770 29.490", "Si 2.127 1.858 29.394", "Si 2.149 5.763 29.371", "Si 6.019 3.821 28.126", "Si 6.026 7.650 28.061", "Si 2.119 7.666 28.007", "Si 2.130 3.807 28.061", "Si 4.082 3.814 26.742", "Si 4.078 7.669 26.708", "Si 7.901 7.657 26.655", "Si 7.900 3.819 26.705", "Si 4.055 1.901 25.355", "Si 4.049 5.734 25.359", "Si 7.879 1.902 25.331", "Si 0.185 5.727 25.320", "Si 5.953 1.902 23.969", "Si 5.950 5.739 23.972", "Si 2.115 1.903 23.993", "Si 2.119 5.737 23.986", "Si 5.930 3.822 22.605", "Si 5.931 7.671 22.618", "Si 2.091 7.673 22.632", "Si 2.092 3.820 22.618", "Si 4.000 3.825 21.246", "Si 4.000 7.676 21.257", "Si 0.157 7.675 21.266", "Si 0.157 3.826 21.258", "Si 3.978 1.899 19.891", "Si 3.977 5.754 19.893", "Si 0.132 1.901 19.899", "Si 0.133 5.754 19.899", "Si 5.899 1.905 18.535", "Si 5.899 5.758 18.537", "Si 2.045 1.905 18.532", "Si 2.046 5.758 18.532", "Si 5.875 3.833 17.176", "Si 5.875 7.682 17.172", "Si 2.023 7.682 17.170", "Si 2.023 3.833 17.173", "Si 3.942 3.837 15.813", "Si 3.942 7.687 15.811", "Si 0.091 7.686 15.809", "Si 0.091 3.837 15.811", "Si 3.918 1.914 14.451", "Si 3.918 5.763 14.451", "Si 0.068 1.914 14.449", "Si 0.068 5.762 14.449", "Si 5.835 1.918 13.088", "Si 5.835 5.767 13.088", "Si 1.986 1.918 13.089", "Si 1.986 5.767 13.089", "Si 5.812 3.843 11.727", "Si 5.812 7.693 11.728", "Si 1.963 7.693 11.729", "Si 1.963 3.843 11.728", "Si 3.880 3.849 10.368", "Si 3.880 7.698 10.368", "Si 0.030 7.698 10.368", "Si 0.030 3.849 10.368", "Si 3.850 1.925 9.010", "Si 3.850 5.775 9.010", "Si 0.000 1.925 9.010", "Si 0.000 5.775 9.010", "Si 5.775 1.925 7.649", "Si 5.775 5.775 7.649", "Si 1.925 1.925 7.649", "Si 1.925 5.775 7.649", "H 5.775 0.771 6.714", "H 5.775 3.079 6.714", "H 5.775 6.929 6.714", "H 5.775 4.621 6.714", "H 1.925 3.079 6.714", "H 1.925 0.771 6.714", "H 1.925 4.621 6.714", "H 1.925 6.929 6.714", "N 3.344 2.361 36.653", "Si 3.253 4.025 37.224", "Si 6.811 4.236 41.396", "Si 2.231 1.263 44.775", "Si 1.685 4.501 39.846", "Si 4.081 3.063 40.731", "Si 0.023 5.371 47.592", "Si 1.600 7.646 39.651", "Si 6.784 0.077 38.053", "Si 2.584 6.842 46.910", "Si 3.447 0.571 42.083", "Si 4.914 2.667 45.533", "Si 6.096 1.092 50.605", "Si 7.392 6.054 50.669", "Si 7.150 1.886 43.517", "Si 4.729 4.573 50.382", "Si 6.144 2.917 48.229", "Si 7.638 2.315 36.042", "Si 5.353 5.815 45.634", "H 2.227 0.059 50.742", "H 6.005 2.037 51.720", "H 0.841 5.575 51.435", "H 4.128 3.578 51.271", "O 6.997 0.509 42.678", "O 6.849 6.196 37.679", "O 4.624 7.161 41.897", "O 7.213 3.736 36.793", "O 3.978 6.379 46.251", "O 2.621 5.124 36.211", "O 2.895 7.492 48.351", "O 0.186 4.043 40.205", "O 3.363 2.329 45.233", "O 4.629 0.529 50.229", "O 2.815 0.385 43.547", "O 5.680 6.535 44.236", "O 4.764 4.525 37.604", "O 4.086 2.317 39.301", "O 7.079 7.593 51.063", "O 5.344 4.040 40.779", "O 6.872 5.731 41.997", "O 5.157 4.244 45.363", "O 2.718 3.899 40.932", "O 2.532 0.398 38.387", "O 5.200 0.491 37.962", "O 1.519 5.617 47.020", "O 6.104 5.133 51.039", "O 5.083 3.923 48.940", "O 7.682 6.012 49.077", "O 2.238 0.596 40.994", "O 3.662 5.763 50.172", "O 6.588 6.061 46.658", "O 4.184 2.011 41.951", "O 5.339 2.199 47.028", "O 0.005 0.260 39.411", "O 1.894 0.274 45.995", "O 5.892 1.895 44.521", "O 7.404 3.779 47.671", "O 2.153 3.980 38.404", "O 0.856 1.972 44.318", "O 1.781 6.082 39.859", "O 6.701 1.834 49.291", "O 7.588 1.018 37.027", "O 7.115 3.168 42.552"]}, "notes_on_the_results": {"warnings": ["In r²SCAN a site about halfway to the interior of Si differs from the like site there by −0.12 eV, so that reference depends on its depth or its neighbours.", "Inside Si, r²SCAN puts N 0.18 eV lower as an interstitial, so the main value from there isn't counted from its lowest site.", "In r²SCAN the segregation energy from Si changes by +0.19 eV at the lower density, so the main value isn't a lone dopant's."]}, "run_times": ["r²SCAN relaxation in our DFT code, 69 runs (159 to 318 atoms): 99 to 1,448 s each on 16 vCPUs (AMD EPYC).", "search of the dopant's sites with the learned potential PET-MAD (159 atoms): 1,030 s on 16 vCPUs (AMD EPYC).", "r²SCAN single point in our DFT code, 27 runs (2 to 318 atoms): 4 to 286 s each on 16 vCPUs (AMD EPYC).", "r²SCAN single point in our DFT code, 14 runs (159 to 318 atoms): 243 to 715 s each on 32 vCPUs (AMD EPYC).", "HSE06 single point in our DFT code, 5 runs (159 atoms): 96 to 358 s each on 16 vCPUs (AMD EPYC).", "HSE06 single point in our DFT code, 3 runs (159 atoms): 307 to 518 s each on 32 vCPUs (AMD EPYC).", "r²SCAN relaxation in our DFT code, 3 runs (318 atoms): 365 to 647 s each on 32 vCPUs (AMD EPYC).", "r²SCAN band edges of a bulk crystal in our DFT code, 2 runs (2 atoms): 4 to 5 s each on 16 vCPUs (AMD EPYC).", "HSE06 band edges of a bulk crystal in our DFT code (2 atoms): 6 s on 16 vCPUs (AMD EPYC)."]}